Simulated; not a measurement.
{"formula": "Mn2Sn3O8", "space_group": "C2/m", "property": "altermagnetism and spin splitting", "method": {"name": "r²SCAN+U (U = 1.7 eV on Mn)", "program": "dft", "known_error": "Its classing of a given order agreed with a second analysis for all 137 antiferromagnets in our tests, so it is as sure as the calculated order and structure."}, "notes": ["These values belong to the calculated collinear order, which may well not be the real one, and another order would have others.", "The values leave out spin–orbit coupling.", "The remaining notes are on the crystal's structure and ground state.", "In our tests on oxides of divalent Mn or Ni, the gap in r²SCAN with a U was mostly too narrow, by up to 1.8 eV.", "r²SCAN+U can choose the wrong magnetic order, or give one to a crystal that really has none."], "values": {"is_altermagnet": false, "largest_spin_moment_within_a_sphere_μB": 4.14}, "structure": {"cell": {"a": 10.344, "b": 6.214, "c": 5.384, "beta": 102.25}, "sites": [["Mn", "4i", 0.2951, 0, 0.9089], ["Sn", "2a", 0, 0, 0], ["Sn", "4h", 0, 0.257, 0.5], ["O", "4i", 0.1016, 0, 0.3716], ["O", "4i", 0.3953, 0, 0.6162], ["O", "8j", 0.1187, 0.2252, 0.8676]], "relaxed_in": "r²SCAN+U (U = 1.7 eV on Mn)", "starting_structure": "a calculated one from the Alexandria database"}, "ground_state": {"method": "r²SCAN+U", "program": "dft", "energy_above_hull_meV_per_atom": 57, "magnetic_order": "antiferromagnetic"}, "notes_on_the_results": {"notes": ["In the calculated order, spins are parallel out to 4.14 Å, and opposed in all of the Mn–Mn pairs at 5.31 Å and in all at 5.38 Å. The real crystal's pattern can be another.", "It isn't an altermagnet, since a translation takes one spin's atoms to the other's, which makes the two spins' bands the same at every k-point. None of the orders that were searched is one."]}}